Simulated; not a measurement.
{"formula": "CsAcO2", "space_group": "R-3m", "property": "electric field gradients and quadrupole couplings", "method": {"name": "r²SCAN", "program": "dft", "known_error": "In our tests on 74 crystals, 83 quadrupole couplings of various elements lay typically 10% from the measured ones, and within 25% four times in five, though small ones can be far off."}, "notes": ["The gradients are for atoms at rest. Vzz is the tensor's principal value of largest size. A coupling is the size of eQVzz/h, for the isotope's tabulated quadrupole moment Q (Stone, IAEA, INDC(NDS)-0833, 2021).", "We haven't compared a gradient at Ac with measurement, so the known error doesn't cover it.", "The values leave out spin–orbit coupling.", "The remaining notes are on the crystal's structure and ground state.", "The gap in r²SCAN is typically 20 to 30% too narrow, by our tests.", "With spin–orbit coupling a gap in r²SCAN is usually too narrow, so it needn't be nearer the real one than the gap without."], "values": {"sites": {"Cs": {"Vzz_1e21_V_per_m2": -16.1, "asymmetry": 0.0, "isotope": "133Cs", "quadrupole_coupling_size_MHz": 1.34, "highest_NQR_line_MHz": 0.286}, "Ac": {"Vzz_1e21_V_per_m2": 46.7, "asymmetry": 0.0}, "O": {"Vzz_1e21_V_per_m2": 0.92, "asymmetry": 0.0, "Vzz_axis": "along c", "isotope": "17O", "quadrupole_coupling_size_MHz": 0.568, "highest_NQR_line_MHz": 0.17}}}, "structure": {"cell": {"a": 3.902, "c": 20.851}, "sites": [["Cs", "3a", 0, 0, 0], ["Ac", "3b", 0, 0, 0.5], ["O", "6c", 0, 0, 0.225]], "relaxed_in": "r²SCAN", "starting_structure": "a calculated one from the Open Quantum Materials Database"}, "ground_state": {"method": "r²SCAN", "program": "dft", "energy_above_hull_meV_per_atom": 0, "magnetic_order": "none"}, "notes_on_the_results": {"notes": ["By Löwdin's projections, O's p orbital along the axis of Vzz holds 1.62 electrons, and the two across it 1.63 each on average. These counts move charge from anions to cations, so they compare only between sites with like neighbours, and to about 0.03 electron. In our tests an imbalance of under 0.2 electron followed the gradient poorly."]}, "run_times": {"this_property": ["r²SCAN single point with electric field gradients (4 atoms, 500 k-points): 9 s on 4 vCPUs (Intel Xeon).", "r²SCAN single point (4 atoms, 500 k-points): 10 s on 4 vCPUs (Intel Xeon).", "Together these used 76 vCPU-seconds."]}}